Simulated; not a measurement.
{"material": "amorphous Si₉₅Al₅ oxynitride with 50% N", "family": "silicate glasses and oxynitrides", "design": {"base": "Si", "second": "Al", "second_percent": 5, "third": null, "third_percent": 0, "fourth": null, "fourth_percent": 0, "nitrogen": 50}, "nominal_atomic_percent": {"Al": 1.94, "N": 30.62, "O": 30.62, "Si": 36.82}, "method": "One cell of this glass, which learned potentials quenched from the melt and DFT then relaxed. One cell's values scatter about the glass's. Springs kept the hot anions from pairing. So fast a quench leaves more disorder than a real glass has, and the composition may really crystallise or unmix. VASP then calculated the cells in r²SCAN+rVV10 at one k-point, without spin. A cell counts as relaxed if no force is over 0.15 eV/Å. A learned potential proposes how the ions follow a strain or a field, and directions in which it slides are pinned. That can leave one cell's modulus a fifth too high. The moduli are Voigt's averages, an upper bound. Neighbours are counted within 1.32 times the cation's usual distance to its three nearest anions, and their means are over the cations. The mean bond length averages each kind of bond's median. The formation energy is from the elements' crystals and molecules, whose runs had their own cutoff and k-meshes, with no correction. The electrons' responses are plain r²SCAN's. The spectrum is of independent electrons on a finer mesh, with the empty bands raised by HSE06's shift. Tauc's line is fitted where α is 30,000 to 200,000 per cm, and no gap is given where it ends well below the cells' lowest transitions. The index is at 633 nm, from ε∞ in a finite field, with that spectrum's dispersion.", "check_against_measurements": {"summary": "Against measurements on dense films and bulk glasses of oxides and oxynitrides, this method's mean error, and its root-mean-square error in a change, were: density 1% low and 5% (45 cases); Young's modulus 18% low and 21% (29 cases); index 1% high and 3% (34 cases); dielectric constant κ 3% low and 37% (76 cases); Tauc gap 13% low and 23% (31 cases, and 1 with no value). Over amorphous materials of all sorts, they were 1% high and 2% for 50 bond lengths, and 1% high and 13% for 53 coordination numbers. No formation energy or thermal conductivity was compared.", "properties": {"density": {"bar": "met", "least_change_taken_as_resolved": "12%"}, "Young's modulus": {"bar": "missed, with an error in a change of 21% (23% among films), against a bar of 11% and 64% for predicting no change", "least_change_taken_as_resolved": "26%"}, "refractive index": {"bar": "missed, with an error in a change of 4.1% among films, against a bar of 3.5% and 19% for predicting no change", "least_change_taken_as_resolved": "7%"}, "dielectric constant κ": {"bar": "missed, with an error in a change of 37% (45% among films), against a bar of 15% and 90% for predicting no change", "least_change_taken_as_resolved": "57%"}, "Tauc gap": {"bar": "missed, with an error in a change of 23%, against a bar of 9% and 39% for predicting no change", "least_change_taken_as_resolved": "26%"}, "mean bond length": {"bar": "missed, with an error in a change of 2.7% among films, against a bar of 2% and 22% for predicting no change", "least_change_taken_as_resolved": "4%"}, "mean coordination number": {"bar": "missed, with an error in a change of 13% (15% among films), against a bar of 10% and 69% for predicting no change", "least_change_taken_as_resolved": "17%"}}}, "atoms_in_the_cell": {"Al": 2, "N": 30, "O": 30, "Si": 36}, "density_g_per_cm3": 2.721, "youngs_modulus_gpa": 161.854, "mean_coordination": 4.0, "mean_bond_length_angstrom": 1.708, "formation_energy_ev_per_atom": -1.915, "static_dielectric_constant": 6.206, "refractive_index": 1.766, "tauc_gap_ev": 5.333, "bulk_modulus_gpa": 103.625, "shear_modulus_gpa": 65.281, "electronic_dielectric_constant": 3.057, "hse06_gap_between_levels_at_gamma_ev": 4.509, "failures": [], "structure_from_the_learned_potential": {"cubic_cell_side_angstrom": 10.629, "positions_angstrom": {"Al": [[7.08, 6.746, 1.58], [10.06, 3.091, 4.766]], "N": [[8.068, 7.014, 5.376], [1.015, 7.004, 10.308], [8.983, 2.545, 2.269], [2.958, 3.141, 1.901], [8.895, 0.749, 8.373], [2.608, 7.172, 4.942], [7.471, 7.05, 8.06], [10.333, 6.988, 4.583], [7.168, 0.306, 3.231], [5.906, 6.912, 10.502], [5.775, 2.01, 1.182], [9.045, 1.529, 5.434], [5.083, 4.105, 0.113], [8.928, 8.63, 9.986], [0.776, 8.949, 1.175], [3.168, 2.062, 10.271], [0.382, 2.236, 0.824], [8.0, 3.362, 10.145], [6.733, 2.654, 3.853], [3.686, 10.036, 5.079], [2.758, 2.766, 7.54], [2.39, 1.926, 4.636], [2.845, 4.29, 4.834], [7.276, 4.522, 1.672], [8.856, 4.408, 4.203], [6.325, 0.718, 5.881], [3.546, 6.319, 9.583], [1.275, 9.021, 3.996], [4.991, 1.08, 8.326], [0.651, 3.54, 3.376]], "O": [[9.312, 9.43, 6.322], [1.762, 4.368, 10.427], [7.146, 4.873, 6.38], [8.676, 9.039, 3.831], [0.493, 0.518, 6.932], [1.844, 8.918, 6.788], [1.256, 5.296, 8.099], [4.689, 5.798, 6.121], [8.391, 6.552, 2.697], [2.346, 0.202, 2.604], [0.532, 9.405, 9.012], [6.089, 8.937, 4.618], [9.54, 5.488, 7.062], [10.065, 4.759, 1.095], [8.317, 6.241, 0.037], [9.913, 3.291, 8.366], [4.412, 9.144, 9.616], [5.265, 9.273, 7.176], [2.578, 0.206, 8.475], [0.594, 3.57, 6.139], [5.2, 3.142, 6.416], [8.759, 0.485, 0.344], [1.542, 6.627, 2.463], [6.812, 9.949, 9.357], [5.544, 4.897, 8.371], [7.235, 2.601, 7.752], [10.301, 0.253, 2.562], [4.574, 1.107, 3.281], [3.371, 7.894, 1.063], [6.635, 8.375, 2.097]], "Si": [[3.361, 5.768, 5.284], [6.034, 1.478, 2.773], [5.647, 4.642, 6.807], [8.042, 6.166, 6.825], [3.21, 0.623, 3.937], [1.176, 7.298, 3.9], [7.876, 3.618, 3.081], [7.718, 7.378, 9.584], [4.238, 2.757, 0.789], [0.041, 8.475, 10.246], [7.126, 9.231, 3.366], [9.194, 8.277, 5.157], [2.302, 3.273, 3.481], [8.903, 6.092, 4.138], [6.569, 3.378, 0.52], [1.893, 2.868, 0.443], [0.024, 4.434, 7.475], [5.355, 9.901, 5.677], [3.341, 1.644, 8.595], [5.355, 10.028, 8.622], [10.433, 3.433, 1.968], [0.98, 9.938, 2.566], [8.591, 4.696, 0.483], [2.45, 8.893, 5.288], [8.538, 2.474, 8.692], [4.303, 7.721, 10.363], [9.51, 0.413, 6.711], [9.689, 1.226, 1.432], [1.357, 10.083, 7.812], [5.023, 5.465, 9.753], [7.492, 1.277, 4.692], [1.769, 7.553, 1.138], [5.933, 1.859, 7.115], [1.89, 5.73, 9.549], [2.324, 2.986, 6.007], [8.396, 10.258, 9.613]]}}, "structure_relaxed_by_dft": {"cubic_cell_side_angstrom": 10.625, "positions_angstrom": {"Al": [[7.089, 6.734, 1.573], [10.05, 3.096, 4.773]], "N": [[8.056, 7.011, 5.368], [1.011, 7.0, 10.302], [8.976, 2.552, 2.255], [2.95, 3.142, 1.901], [8.898, 0.747, 8.361], [2.607, 7.172, 4.938], [7.465, 7.035, 8.06], [10.327, 6.98, 4.588], [7.167, 0.303, 3.227], [5.906, 6.909, 10.5], [5.781, 2.009, 1.171], [9.044, 1.535, 5.425], [5.074, 4.11, 0.125], [8.918, 8.627, 9.977], [0.774, 8.944, 1.18], [3.172, 2.053, 10.271], [0.379, 2.241, 0.818], [8.0, 3.365, 10.142], [6.724, 2.647, 3.835], [3.695, 10.028, 5.072], [2.75, 2.791, 7.557], [2.411, 1.921, 4.642], [2.836, 4.292, 4.845], [7.272, 4.534, 1.666], [8.846, 4.403, 4.198], [6.328, 0.717, 5.883], [3.549, 6.323, 9.572], [1.272, 9.02, 3.998], [4.987, 1.084, 8.324], [0.645, 3.519, 3.386]], "O": [[9.31, 9.425, 6.319], [1.765, 4.366, 10.412], [7.135, 4.87, 6.364], [8.686, 9.039, 3.827], [0.502, 0.514, 6.918], [1.854, 8.904, 6.797], [1.256, 5.308, 8.087], [4.664, 5.793, 6.163], [8.399, 6.549, 2.69], [2.338, 0.204, 2.6], [0.526, 9.409, 9.015], [6.106, 8.934, 4.621], [9.531, 5.478, 7.05], [10.068, 4.767, 1.104], [8.318, 6.243, 0.035], [9.919, 3.294, 8.369], [4.407, 9.152, 9.628], [5.259, 9.265, 7.176], [2.583, 0.207, 8.466], [0.596, 3.563, 6.137], [5.195, 3.14, 6.413], [8.755, 0.497, 0.33], [1.54, 6.624, 2.469], [6.807, 9.944, 9.352], [5.558, 4.864, 8.387], [7.242, 2.597, 7.744], [10.287, 0.255, 2.559], [4.573, 1.096, 3.256], [3.37, 7.883, 1.07], [6.638, 8.358, 2.097]], "Si": [[3.345, 5.769, 5.308], [6.032, 1.467, 2.758], [5.645, 4.638, 6.817], [8.03, 6.165, 6.815], [3.215, 0.615, 3.928], [1.17, 7.299, 3.906], [7.868, 3.615, 3.076], [7.705, 7.378, 9.583], [4.236, 2.753, 0.793], [0.039, 8.473, 10.25], [7.134, 9.227, 3.361], [9.188, 8.268, 5.156], [2.298, 3.269, 3.488], [8.898, 6.086, 4.137], [6.565, 3.385, 0.516], [1.895, 2.864, 0.433], [0.028, 4.435, 7.47], [5.358, 9.897, 5.674], [3.338, 1.649, 8.592], [5.345, 10.03, 8.62], [10.432, 3.432, 1.971], [0.972, 9.94, 2.57], [8.596, 4.699, 0.483], [2.451, 8.893, 5.29], [8.542, 2.475, 8.694], [4.304, 7.723, 10.363], [9.51, 0.415, 6.698], [9.681, 1.231, 1.428], [1.359, 10.077, 7.81], [5.02, 5.462, 9.75], [7.488, 1.279, 4.687], [1.766, 7.547, 1.141], [5.932, 1.858, 7.114], [1.893, 5.732, 9.541], [2.331, 2.979, 6.012], [8.395, 10.255, 9.597]]}}, "run_times": ["melt and quench on the learned potential PET-MAD-S 1.6 (with VASP's single points, to correct its pressure), 6 runs (98 atoms): 2,689 to 7,415 s each on 4 vCPUs (AMD EPYC, Intel Xeon).", "r²SCAN+rVV10 relaxation in VASP, 6 runs (98 atoms): 260 to 406 s each on 16 vCPUs (AMD EPYC).", "r²SCAN response to a field in VASP, 4 runs (98 atoms): 749 to 1,140 s each on 16 vCPUs (AMD EPYC).", "r²SCAN+rVV10 force constants in VASP, 4 runs (98 atoms): 375 to 517 s each on 16 vCPUs (AMD EPYC).", "r²SCAN+rVV10 elastic constants in VASP, 6 runs (98 atoms): 522 to 880 s each on 16 vCPUs (AMD EPYC, Intel Xeon).", "HSE06 levels in VASP, 4 runs (98 atoms): 90 to 146 s each on 16 vCPUs (AMD EPYC, Intel Xeon).", "r²SCAN optical spectrum in VASP, 4 runs (98 atoms): 305 to 1,321 s each on 16 vCPUs (AMD EPYC, Intel Xeon)."]}